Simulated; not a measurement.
{"formula": "Mg2SeS", "space_group": "R-3m", "property": "self-trapping of a carrier as a small polaron", "of": {"carrier": "hole"}, "method": {"name": "r²SCAN supercell at one k-point, searched from several distortions in PBEsol, with the carrier's self-interaction avoided by taking its energy from an orbital of the distorted, neutral cell and its forces from a run with a twentieth of it, and corrected for the cell's size", "program": "VASP 6.6.1, with our DFT code for the permittivities, and pydefect 0.10.1 for the correction", "known_error": "In 34 cases in oxides and halides, of which only three were free holes, it agreed with measurement on whether a carrier traps itself."}, "notes": ["A starting distortion around a single atom was calculated for Se and S, and for no other element.", "The remaining notes are on the crystal's structure and ground state.", "The gap in r²SCAN is typically 20 to 30% too narrow, by our tests."], "values": {"trapping_energy_eV": 0.0}, "structure": {"cell": {"a": 3.775, "c": 18.497}, "sites": [["Mg", "6c", 0, 0, 0.2469], ["Se", "3a", 0, 0, 0], ["S", "3b", 0, 0, 0.5]], "relaxed_in": "r²SCAN", "starting_structure": "a calculated one from the Alexandria database"}, "ground_state": {"method": "r²SCAN", "program": "our DFT code", "energy_above_hull_meV_per_atom": 19, "magnetic_order": "none"}, "notes_on_the_results": {"notes": ["The supercell has 48 atoms, and its images lie 10.0 Å apart. In that cell, at one mean-value k-point, away from Γ, VASP relaxed four starting distortions with PBEsol, and then with r²SCAN the lowest that stayed localised and the likeliest that didn't. In r²SCAN, at that k-point, the undistorted cell's highest filled orbital is 80% on Se and 15% on S, counting only what lies within spheres about the atoms.", "No self-trapped hole was found. Held on a pair of Se that were 3.78 Å apart, it costs 0.37 eV more than a free hole at the valence-band top, and is on the verge of spreading out. So the trapping energy is given as 0. A large polaron, wider than the cell, isn't ruled out."]}, "run_times": {"this_property": ["Our DFT code, r²SCAN single point (4 atoms, 108 k-points): 4 s on 4 vCPUs (Intel Xeon).", "Our DFT code, r²SCAN DFPT Γ-point phonons, permittivity and Born charges with their ground state (4 atoms, 108 k-points, further k-points of its own for the field's response): 18 s on 4 vCPUs (AMD EPYC).", "pydefect, finite-size charge corrections, 3 runs: 3 s each on 4 vCPUs (AMD EPYC), summing to 9 s."]}}